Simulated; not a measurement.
{"formula": "Nb2MoO8", "space_group": "P1", "property": "point defect", "of": {"defect": "Nb vacancy", "site": ["Nb", "1a", 0.3686, 0.1323, 0.2625]}, "method": {"name": "HSE06 supercell at one k-point, with the atoms held where r²SCAN left them after a search in PBEsol, and corrected for its size", "program": "VASP 6.6.1, with our DFT code for the band gap and the permittivities, and pydefect 0.10.1 for the correction"}, "notes": ["Each charge's spin was chosen at a k-point that splits degenerate levels, and in PBEsol unless another came close there, so a higher one may be the true one. Only the nearest neighbours are listed, so longer bonds may be left out.", "In such a compound of Mo and Nb, HSE06's gap may be too wide as well as too narrow, and the levels' depths err with it.", "The remaining notes are on the crystal's structure and ground state.", "The gap in r²SCAN is typically 20 to 30% too narrow, by our tests."], "caution": "Some of these results are doubtful; see the notes after them.", "values": {"host_band_gap_eV": 3.29, "stable_charges": [1, 0, -1, -5], "further_charges_may_be_stable": true, "transition_levels": [{"charges": "+1/0", "above_valence_band_eV": 1.44, "below_conduction_band_eV": 1.85}, {"charges": "0/-1", "above_valence_band_eV": 1.77, "below_conduction_band_eV": 1.52}, {"charges": "-1/-5", "above_valence_band_eV": 2.46, "below_conduction_band_eV": 0.84}]}, "structure": {"cell": {"a": 3.855, "b": 3.982, "c": 10.274, "alpha": 89.59, "beta": 79.19, "gamma": 89.85}, "sites": [["Nb", "1a", 0, 0, 0], ["Nb", "1a", 0.3686, 0.1323, 0.2625], ["Mo", "1a", 0.2764, 0.1532, 0.6317], ["O", "1a", 0.1059, 0.0658, 0.8135], ["O", "1a", 0.238, 0.5828, 0.6315], ["O", "1a", 0.2877, 0.0742, 0.4492], ["O", "1a", 0.3681, 0.5784, 0.2603], ["O", "1a", 0.4761, 0.0607, 0.0486], ["O", "1a", 0.7226, 0.0939, 0.6315], ["O", "1a", 0.8936, 0.072, 0.2135], ["O", "1a", 0.9983, 0.5542, 0.0014]], "relaxed_in": "r²SCAN", "starting_structure": "a calculated one from the Alexandria database"}, "ground_state": {"method": "r²SCAN", "program": "our DFT code", "energy_above_hull_meV_per_atom": 14, "magnetic_order": "none"}, "notes_on_the_results": {"notes": ["Charges from +1 to −5 were calculated, in a supercell of 88 atoms whose images lie 11.1 Å apart. There, at one mean-value k-point, away from Γ, VASP relaxed 61 defect structures with PBEsol, and then, with r²SCAN, the best at each charge that the defect held. A relaxation stops, often at its first step in the second functional, once it is predicted to gain under 4 meV more in the first or 8 meV in the second, and that gain is counted. One that runs out of steps may have up to 50 meV left. The size correction (after Kumagai and Oba) uses a static permittivity of 11 to 36 by axis. Of two sites it is on the one that is lowest at a charge of −5, by 0.17 eV in PBEsol. Its other charges were started only there, and on another site its levels may differ.", "VASP then ran HSE06 on seven of the defect's structures and on the perfect cell, with the atoms held. Those are the states that were stable in r²SCAN or might become so, and the hybrid hasn't tested any other charge. The valence-band top is the perfect cell's highest level, moved by r²SCAN's step from its k-point to the true top, and the gap of 3.3 eV is HSE06's by our DFT code.", "As the Fermi level rises through the gap, the defect's charge goes from +1 to 0, then −1, then −5. (+1/0) lies 1.44 eV above the valence-band top and 1.85 eV below the conduction-band bottom. (0/−1) lies 1.77 eV above the valence-band top and 1.52 eV below the conduction-band bottom. (−1/−5) lies 2.46 eV above the valence-band top and 0.84 eV below the conduction-band bottom. It takes more than one electron at once (negative U), and there the charge −2 lies 0.25 eV higher, −3 lies 0.20 eV higher and −4 lies 0.59 eV higher.", "Counting from the valence-band top, the study from r²SCAN's energies, in the same gap, has (+1/0) at 1.27 eV; (0/−1) at 1.75 eV; (−1/−5) at 2.36 eV.", "At a charge of −5, its 4 nearest O (at first 1.78 to 2.01 Å away) move about 0.1 Å outwards. At a charge of −1, with two unpaired electrons and 96% of the atoms' spin on two O, one O atom nearby moves 1.0 Å, and then has 1 O at 1.22 Å, while 2 other O atoms move 0.5 to 0.6 Å. At a charge of 0, with one unpaired electron and 89% of the atoms' spin on two O, one O atom nearby moves 2.7 Å, into the empty site, and then has 2 O at 1.29 to 1.43 Å. At a charge of +1, one O atom nearby moves 1.9 Å, into the empty site, and then has 2 O at 1.37 to 1.55 Å, while one other O atom moves 1.7 Å, and 4 atoms have between them formed 3 O–O bonds of 1.37 to 1.55 Å.", "At a charge of +1, HSE06 leaves a force of 1.7 eV/Å, net of any in the perfect cell, on an atom, so that state might gain up to some tenths of an eV by relaxing.", "At a charge of −3 or above, the vacancy's holes can bond the anions around it in many ways. So further starting structures brought those anions together, or moved one towards the empty site. The most promising new structures, if any, were also relaxed in r²SCAN, and count where it finds them clearly lower. A still lower one isn't ruled out. At a charge of −5 the correction for the cell's size is 2.1 eV. It takes the charge as a point, and hasn't been tested here at so high a charge, so what rests on that state is less sure than usual.", "The study in r²SCAN has these doubts, which the hybrid hasn't tested. With the Fermi level at the valence-band top, Mo on Nb's site and a distant vacancy of Mo together cost 1.7 eV less, so there this vacancy may turn into such a pair."], "on_the_method": {"known_error": "This sort of defect wasn't checked systematically, but donors' levels deeper than 0.1 eV were 0.3 eV from measured ones on average, and anion vacancies' 0.5 eV."}}, "run_times": {"this_property": ["Our DFT code, r²SCAN single point (11 atoms, 60 k-points): 9 s on 4 vCPUs (AMD EPYC).", "Our DFT code, HSE06 single point with band energies (11 atoms, 60 k-points, bands at 4 k-points): 82 s on 16 vCPUs (AMD EPYC).", "Our DFT code, r²SCAN single point with band energies (11 atoms, 128 k-points, bands at 4 k-points): 18 s on 4 vCPUs (AMD EPYC).", "Our DFT code, r²SCAN DFPT Γ-point phonons, permittivity and Born charges with their ground state (11 atoms, 112 k-points, further k-points of its own for the field's response): 43 s on 16 vCPUs (AMD EPYC).", "pydefect, finite-size charge corrections, 73 runs: 2 to 4 s each on 4 vCPUs (AMD EPYC), summing to 3.6 min.", "Its runs, timed or not, include those on the perfect crystal, and the semilocal search for the defect's structures."]}}